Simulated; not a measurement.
{"formula": "Al10Ge2O19", "space_group": "Cmc2_1", "property": "dielectric response", "method": {"name": "r²SCAN perturbation theory, at 0 K", "program": "dft", "known_error": "In our tests against measurements, in r²SCAN, electronic permittivities of main-group and closed-shell compounds were typically 4% too high (65 crystals), and static ones under 20 were 4% off (85, mostly measured at room temperature)."}, "notes": ["The indices and the reflectance, at normal incidence, hold well below the gap and above the vibrations, and the polarisability is by Clausius and Mossotti's relation. A single permittivity is a mean over directions, and the single index and the reflectance follow from the mean electronic permittivity. The principal indices are listed lowest first, and the birefringence is their spread.", "Tensors have x along a and y in the plane of a and b, and a Born tensor is that of the atom at its site's listed position, with a row for each direction of the field. An element's sites are numbered in the structure's order.", "The listed frequencies are harmonic, at Γ and transverse, with each degenerate set given once. Stability away from Γ wasn't calculated.", "The static permittivity is for a cell that keeps its shape, so it leaves out any part from a piezoelectric strain.", "The remaining notes are on the crystal's structure and ground state.", "The gap in r²SCAN is typically 20 to 30% too narrow, by our tests."], "values": {"static_permittivity": 7.3, "electronic_permittivity": 2.81, "ionic_permittivity": 4.5, "refractive_index": 1.68, "principal_refractive_indices": [1.674, 1.674, 1.678], "birefringence": 0.005, "reflectance_below_the_gap": 0.064, "electronic_polarisability_Å3_per_formula_unit": 31.1, "static_permittivity_tensor": [[7.0, 0, 0], [0, 7.71, 0], [0, 0, 7.21]], "electronic_permittivity_tensor": [[2.8, 0, 0], [0, 2.82, 0], [0, 0, 2.8]], "born_charges_e": [{"site": "Al1", "mean": 2.64, "tensor": [[2.7, 0, 0], [0, 2.98, -0.11], [0, -0.25, 2.22]]}, {"site": "Al2", "mean": 2.69, "tensor": [[2.73, 0, 0], [0, 2.36, -0.39], [0, -0.28, 3.0]]}, {"site": "Al3", "mean": 2.87, "tensor": [[2.82, 0, 0], [0, 2.46, -0.26], [0, -0.4, 3.32]]}, {"site": "Al4", "mean": 2.8, "tensor": [[2.86, 0, 0], [0, 3.07, 0.2], [0, 0.02, 2.48]]}, {"site": "Al5", "mean": 2.67, "tensor": [[2.63, 0, 0], [0, 2.68, 0.14], [0, 0.2, 2.71]]}, {"site": "Al6", "mean": 2.63, "tensor": [[2.65, 0, 0], [0, 2.82, 0.1], [0, 0.03, 2.41]]}, {"site": "Al7", "mean": 3.03, "tensor": [[3.17, 0.01, 0.04], [0.05, 2.71, -0.04], [0.16, -0.1, 3.2]]}, {"site": "Al8", "mean": 2.91, "tensor": [[3.14, -0.03, 0.05], [0.06, 2.96, -0.38], [0.26, -0.1, 2.65]]}, {"site": "Ge1", "mean": 3.26, "tensor": [[3.38, 0, 0], [0, 3.25, 0.46], [0, 0.26, 3.14]]}, {"site": "Ge2", "mean": 3.4, "tensor": [[3.19, 0, 0], [0, 3.41, 0.66], [0, 0.5, 3.59]]}, {"site": "O1", "mean": -1.89, "tensor": [[-1.95, 0, 0], [0, -2.09, -0.4], [0, -0.44, -1.62]]}, {"site": "O2", "mean": -1.81, "tensor": [[-1.28, 0, 0], [0, -2.01, -0.11], [0, -0.13, -2.13]]}, {"site": "O3", "mean": -1.73, "tensor": [[-1.79, 0, 0], [0, -1.57, -0.44], [0, -0.5, -1.83]]}, {"site": "O4", "mean": -1.83, "tensor": [[-1.87, 0, 0], [0, -2.1, 0.16], [0, 0.11, -1.51]]}, {"site": "O5", "mean": -1.87, "tensor": [[-1.74, 0, 0], [0, -2.03, -0.05], [0, 0.04, -1.84]]}, {"site": "O6", "mean": -1.87, "tensor": [[-1.88, 0, 0], [0, -1.73, -0.45], [0, -0.59, -1.99]]}, {"site": "O7", "mean": -1.84, "tensor": [[-1.02, 0, 0], [0, -2.33, -0.2], [0, -0.26, -2.17]]}, {"site": "O8", "mean": -1.95, "tensor": [[-1.95, 0, 0], [0, -2.31, -0.05], [0, -0.26, -1.6]]}, {"site": "O9", "mean": -1.85, "tensor": [[-1.91, 0, 0], [0, -1.96, 0.3], [0, 0.39, -1.69]]}, {"site": "O10", "mean": -1.79, "tensor": [[-1.49, 0, 0], [0, -1.89, 0.46], [0, 0.47, -2.0]]}, {"site": "O11", "mean": -1.87, "tensor": [[-1.91, 0, 0], [0, -2.18, 0.38], [0, 0.34, -1.53]]}, {"site": "O12", "mean": -1.82, "tensor": [[-2.19, -0.38, 0.2], [-0.44, -1.68, -0.38], [0.23, -0.29, -1.6]]}, {"site": "O13", "mean": -1.83, "tensor": [[-2.0, -0.02, 0.03], [-0.02, -1.39, 0.42], [0.01, 0.44, -2.1]]}, {"site": "O14", "mean": -1.82, "tensor": [[-2.18, 0.43, 0.41], [0.42, -1.52, 0.38], [0.36, 0.38, -1.77]]}, {"site": "O15", "mean": -1.79, "tensor": [[-2.02, 0.01, 0.04], [0.02, -1.48, -0.2], [0.01, -0.25, -1.87]]}], "infrared_active_frequencies_cm-1": [79, 89, 93, 108, 118, 142, 149, 156, 157, 157, 173, 175, 181, 187, 196, 199, 200, 207, 210, 215, 215, 223, 229, 229, 246, 249, 249, 252, 254, 263, 266, 269, 275, 286, 289, 293, 297, 300, 303, 304, 310, 314, 316, 319, 320, 334, 335, 338, 340, 344, 354, 357, 362, 365, 370, 373, 379, 379, 390, 390, 392, 399, 401, 406, 409, 410, 413, 426, 431, 444, 449, 450, 471, 478, 493, 494, 505, 507, 520, 522, 522, 526, 532, 544, 546, 546, 551, 555, 561, 562, 571, 578, 585, 593, 597, 598, 612, 624, 629, 630, 632, 653, 665, 667, 672, 677, 680, 687, 703, 710, 727, 729, 743, 747, 752, 753, 754, 770, 771, 783, 794, 797, 797, 806, 814, 814, 816, 821, 823, 833, 840, 841, 842, 853, 854, 861, 867, 877, 885, 905, 916, 922, 957, 974, 1024, 1027], "permittivity_that_each_adds": [0.06, 0.0, 0.01, 0.05, 0.09, 0.24, 0.0, 0.0, 0.0, 0.03, 0.01, 0.02, 0.0, 0.09, 0.15, 0.0, 0.02, 0.04, 0.05, 0.03, 0.0, 0.02, 0.01, 0.0, 0.01, 0.0, 0.0, 0.02, 0.01, 0.04, 0.02, 0.05, 0.0, 0.0, 0.03, 0.0, 0.0, 0.01, 0.01, 0.08, 0.02, 0.01, 0.01, 0.02, 0.04, 0.0, 0.06, 0.0, 0.06, 0.01, 0.02, 0.01, 0.05, 0.31, 0.04, 0.02, 0.02, 0.1, 0.02, 0.01, 0.01, 0.02, 0.06, 0.04, 0.12, 0.01, 0.0, 0.0, 0.0, 0.01, 0.08, 0.0, 0.0, 0.0, 0.05, 0.12, 0.07, 0.0, 0.16, 0.04, 0.03, 0.2, 0.06, 0.13, 0.03, 0.02, 0.22, 0.07, 0.09, 0.02, 0.0, 0.0, 0.0, 0.0, 0.0, 0.02, 0.0, 0.01, 0.01, 0.0, 0.0, 0.08, 0.01, 0.0, 0.0, 0.0, 0.01, 0.0, 0.0, 0.09, 0.02, 0.03, 0.1, 0.0, 0.05, 0.02, 0.03, 0.03, 0.0, 0.0, 0.01, 0.0, 0.0, 0.02, 0.02, 0.01, 0.0, 0.0, 0.0, 0.01, 0.05, 0.0, 0.04, 0.0, 0.01, 0.0, 0.06, 0.0, 0.01, 0.0, 0.0, 0.02, 0.0, 0.0, 0.02, 0.01], "other_optical_frequencies_cm-1": [93, 155, 162, 193, 210, 223, 244, 247, 257, 262, 286, 294, 297, 304, 331, 348, 356, 378, 387, 423, 455, 486, 521, 529, 538, 551, 555, 593, 616, 633, 677, 746, 752, 766, 839, 840, 867], "highest_polar_longitudinal_frequency_cm-1": 1045}, "structure": {"cell": {"a": 5.866, "b": 30.504, "c": 7.754}, "sites": [["Al", "4a", 0, 0.0236, 0], ["Al", "4a", 0, 0.0986, 0.3449], ["Al", "4a", 0, 0.2767, 0.0299], ["Al", "4a", 0, 0.3557, 0.3635], ["Al", "4a", 0, 0.4016, 0.8438], ["Al", "4a", 0, 0.4716, 0.5138], ["Al", "8b", 0.2431, 0.4411, 0.1712], ["Al", "8b", 0.2472, 0.3147, 0.6992], ["Ge", "4a", 0, 0.118, 0.9658], ["Ge", "4a", 0, 0.2552, 0.3871], ["O", "4a", 0, 0.0257, 0.6053], ["O", "4a", 0, 0.0758, 0.1267], ["O", "4a", 0, 0.0982, 0.7579], ["O", "4a", 0, 0.1535, 0.2719], ["O", "4a", 0, 0.2254, 0.139], ["O", "4a", 0, 0.282, 0.5899], ["O", "4a", 0, 0.3033, 0.2409], ["O", "4a", 0, 0.3428, 0.8011], ["O", "4a", 0, 0.4022, 0.2446], ["O", "4a", 0, 0.4275, 0.6506], ["O", "4a", 0, 0.4753, 0.0988], ["O", "8b", 0.2447, 0.1524, 0.9885], ["O", "8b", 0.2468, 0.0893, 0.4586], ["O", "8b", 0.2463, 0.2764, 0.8996], ["O", "8b", 0.249, 0.468, 0.3876]], "relaxed_in": "r²SCAN", "starting_structure": "a calculated one from the Materials Project"}, "ground_state": {"method": "r²SCAN", "program": "dft", "energy_above_hull_meV_per_atom": 67, "magnetic_order": "none"}, "notes_on_the_results": {"notes": ["Of the 4.50 that the ions add to the mean permittivity, 0.31 comes from the vibration at 365 cm⁻¹ (kinetic energy 74% O and 21% Al). The lowest vibration that adds 0.1 or more is at 142 cm⁻¹ (64% O and 32% Al), and adds 0.24. The polar vibrations' mean frequency, weighted by what each adds and taken over inverse squares, is 289 cm⁻¹. That leaves out those under 108 cm⁻¹, which together add only 0.06.", "The lowest optical vibration's kinetic energy is 39% O, 31% Ge and 30% Al, and the highest one's 76% O and 24% Al."]}, "run_times": {"this_property": ["r²SCAN DFPT Γ-point phonons, permittivity and Born charges with their ground state (62 atoms, 20 k-points, further k-points of its own for the field's response): 4.4 min on 16 vCPUs (AMD EPYC)."]}}